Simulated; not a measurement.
{"formula": "Zr2CuZn6", "space_group": "P-3m1", "property": "Bader charges", "method": {"name": "r²SCAN, with Bader's analysis of the density", "program": "our DFT code", "known_error": "In our tests on over 100 crystals, our DFT code's and VASP's mean charges of an element differed by 0.01 e in the median, and by about 0.3 e at most, in perchlorates, where our DFT code's match a calculation with all the electrons."}, "notes": ["A Bader charge is not an oxidation state: in a salt it's usually smaller, and in an alloy it also counts how the atoms share the space.", "Our own script averages the atoms' charges, and gives any maximum of the density on a bond between two like atoms of a non-metal or metalloid to those atoms.", "Electrons between the atoms, as in an electride, count as an atom's unless the density has a maximum there."], "structure": {"cell": {"a": 5.42, "c": 5.534}, "sites": [["Zr", "2d", "1/3", "2/3", 0.1349], ["Cu", "1a", 0, 0, 0], ["Zn", "6i", 0.1758, 0.8242, 0.6746]], "relaxed_in": "r²SCAN", "starting_structure": "a calculated one from the Alexandria database"}, "values": {"mean_charges_e": {"Zr": 1.38, "Cu": -0.43, "Zn": -0.39}, "mean_basin_volumes_Å3": {"Zr": 16.0, "Cu": 14.5, "Zn": 15.7}}, "ground_state": {"method": "r²SCAN", "program": "our DFT code", "energy_above_hull_meV_per_atom": 56, "magnetic_order": "none"}, "run_times": {"this_property": ["Our DFT code, r²SCAN single point with Bader charges (9 atoms, 9×9×9 k-mesh): 27 s on 4 vCPUs (AMD EPYC)."]}}